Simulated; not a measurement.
{"material": "amorphous Zn₇₃Al₂₇ oxide", "nominal_atomic_percent": {"Al": 12.65, "O": 53.16, "Zn": 34.19}, "how_its_cells_were_made": "The learned potential PET-MAD-S 1.6 cooled 6 melts of about 98 atoms (starting temperature 3100 to 3600 K) at 68 to 80 K/ps, with its pressure corrected to DFT's, to 45% of their starting temperature, and then to 300 K in a few ps. VASP, in r²SCAN+rVV10 without spin, then relaxed each glass's atoms and volume at 0 K. Springs kept the hot anions from pairing. So fast a quench leaves more disorder than a real glass has, and the composition may really crystallise or unmix.", "cells": 6, "density": {"method": "The volume that VASP's r²SCAN+rVV10 gave after the learned potential's quench.", "known_error": "It was 4% from the measured density (root mean square) in 45 oxide glasses and dense films.", "g_per_cm3": 4.7}, "thermal_conductivity": {"method": "Calculated by the harmonic theory of Allen and Feldman, in r²SCAN+rVV10 without spin, by our plane-wave PAW DFT code. That relaxed each cell's atoms again at its volume, to 0.003 eV/Å, and found its force constants by perturbation theory, at 500 eV and Γ. They were interpolated to 4×4×4 wavevectors, with the long-ranged forces of the Born charges. A mode's diffusivity sums its couplings to the others by the heat flux, and we gave that sum's delta function a Gaussian's standard deviation of 1 to 1.1 meV, which is four spacings of the lower half of the modes. The modes have Bose–Einstein statistics, and the structure is frozen at every temperature. Anharmonicity, the long free paths of sound waves, any electrons' heat and a film's interfaces are left out.", "known_error": "It usually reads low, and it failed its check on films. For about 55 bulk oxide glasses at room temperature, it gave a median 0.8 of the measured value, and 0.65 to 1.1 for eight in ten. About a quarter of those were measured as diffusivities, which we multiplied by our own heat capacities. For 19 oxide and nitride films the median was 0.8 too, but that range was 0.5 to 1.6, and it predicted the changes between one laboratory's films no better than assuming none. In–Zn and In–Ga–Zn oxides read 0.45 to 0.75, and no oxide of Hf or Zr could be checked. Other temperatures are nearly unchecked, and the cold values can be much lower still, as Si₃N₄'s was at 100 K.", "numerical_tests": "In tests on three to fourteen oxide cells each, other k-points, a higher cutoff or HSE06 moved the value at 300 K by under 2%. Twice the atoms moved Al₂O₃'s by 2%, and SiO₂'s by −1 ± 8%. VASP's force constants, with our own sum, agreed within 3% in two cells.", "at_300_k_w_per_m_k": 0.752, "its_standard_error_over_the_cells": 0.02, "by_cell_at_300_k_w_per_m_k": {"1": 0.79, "2": 0.701, "3": 0.759, "4": 0.713, "5": 0.725, "6": 0.822}, "thermal_diffusivity_at_300_k_mm2_per_s": 0.291, "by_temperature_w_per_m_k": {"100 K": 0.435, "150 K": 0.562, "200 K": 0.649, "250 K": 0.709, "300 K": 0.752, "400 K": 0.804, "500 K": 0.834, "600 K": 0.852}}, "minimum_thermal_conductivity": {"method": "Cahill and Pohl's formula, for comparison, with the speeds of sound from Voigt's averages of VASP's r²SCAN+rVV10 elastic constants. For those a learned potential proposed how the ions follow a strain.", "known_error": "For about 75 oxides and nitrides, the value at 300 K was a median 1.0 times the measured one, and 0.7 to 1.6 for eight in ten. Such cells' Young's moduli average about a fifth under the measured ones, so the speeds are probably a tenth low.", "longitudinal_and_transverse_speeds_km_per_s": [5.48, 2.7], "at_300_k_w_per_m_k": 1.0, "at_high_temperature_w_per_m_k": 1.1}, "thermodynamics": {"method": "Our harmonic sums over the same r²SCAN+rVV10 modes of our DFT code, at constant volume.", "known_error": "They weren't checked against measurements. They leave out anharmonicity, expansion, the glass transition and the configurational entropy.", "heat_capacity_j_per_g_k": {"100 K": 0.245, "150 K": 0.353, "200 K": 0.437, "250 K": 0.501, "300 K": 0.549, "400 K": 0.611, "500 K": 0.647, "600 K": 0.669}, "vibrational_entropy_at_300_k_j_per_k_and_mole_of_atoms": 20.9, "zero_point_energy_mev_per_atom": 67.8}, "vibrations": {"method": "Our sums over the same harmonic r²SCAN+rVV10 modes and Allen–Feldman diffusivities of our DFT code, with the cells pooled. A participation ratio is 1 where all atoms share a mode's energy equally.", "known_error": "They weren't checked against measurements. In four cells of various glasses, VASP's wavenumbers agreed within about 5 cm⁻¹ (root mean square). So small a cell describes the lowest band poorly, and overstates a localised mode's participation ratio.", "columns": ["per cent of the modes", "their mean diffusivity in mm²/s", "per cent of the conductivity at 300 K", "their mean participation ratio at Γ", "per cent of the infrared intensity at Γ, by the Born charges of every cell"], "by_wavenumber_per_cm": {"0 to 50": [1.7, 0.82, 6.3, 0.15, 0.3], "50 to 100": [9.4, 0.426, 17.9, 0.27, 1.1], "100 to 150": [12.3, 0.39, 21.1, 0.32, 1.9], "150 to 200": [9.3, 0.355, 14.1, 0.38, 2.6], "200 to 250": [7.6, 0.299, 9.4, 0.4, 3.6], "250 to 300": [6.2, 0.219, 5.4, 0.38, 3.9], "300 to 350": [6.0, 0.187, 4.2, 0.32, 6.1], "350 to 400": [6.4, 0.193, 4.3, 0.3, 8.3], "400 to 450": [6.2, 0.202, 4.1, 0.29, 10.5], "450 to 500": [5.7, 0.215, 3.7, 0.25, 11.1], "500 to 550": [5.5, 0.2, 3.1, 0.22, 7.9], "550 to 600": [5.4, 0.168, 2.3, 0.19, 7.4], "600 to 650": [4.2, 0.137, 1.3, 0.15, 5.2], "650 to 700": [3.5, 0.108, 0.8, 0.13, 6.7], "700 to 750": [3.4, 0.124, 0.8, 0.12, 6.9], "750 to 800": [3.1, 0.136, 0.7, 0.13, 5.7], "800 to 850": [2.5, 0.139, 0.5, 0.07, 6.9], "850 to 900": [1.5, 0.127, 0.2, 0.06, 3.2], "900 to 950": [0.2, 0.042, 0.0, 0.02, 0.5], "950 to 1000": [0.1, 0.021, 0.0, 0.02, 0.3]}}, "dielectric_response": {"method": "Perturbation theory in r²SCAN+rVV10 by our DFT code, on a shifted 2×2×2 mesh, with the ions' part from the harmonic modes at Γ. One soft mode can dominate that part in a cell, so these are medians over every cell.", "known_error": "These weren't themselves checked against measurements. In 356 oxide cells both constants were a median 2% above those of a method in VASP, whose static constant erred by about 25% against measured oxides. That one was 1.6 to 1.8 times too high for five of nine films with much La or Zr, and only 0.4 to 0.6 of the four highest measured constants, those of Nb₂O₅, SrTa₂O₆, LaLuO₃ and a bismuth borate.", "electronic_dielectric_constant": 3.55, "static_dielectric_constant": 12.2, "mean_born_charges_e": {"Al": 2.66, "O": -1.94, "Zn": 2.04}}, "run_times": ["r²SCAN+rVV10 relaxation, perturbation theory with a field and Allen–Feldman sums in our DFT code, 6 runs (96 to 105 atoms): 440 to 630 s each on 16 vCPUs (AMD EPYC)."]}